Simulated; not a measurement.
{"formula": "La5ScMg6", "space_group": "Cmmm", "property": "relaxed structure and formation energy", "method": {"name": "r²SCAN", "program": "dft", "known_error": "On alloys and other crystals with few anions or none in our tests, it missed measured formation enthalpies by 0.05 eV per atom and volumes by 1.5% on average. Its competing phases and elements may have used any of our builds. Put on one zero, their energies agreed within 0.13 meV per atom in nine of ten, but about one magnetic run in fifty ended in another state."}, "notes": ["A learned potential took the relaxation's first steps, and DFT finished it. No distortion of lower symmetry was looked for, except any that an order of spins or orbitals brings, so the crystal may be unstable against one.", "The hull is built from a list of measured and predicted phases of these elements, in the same method. Most of those were relaxed by a learned potential and then loosely by DFT, which in a few left the potential's cell as it was.", "In our tests the cohesive energies of 22 transition metals missed by 0.4 eV per atom on average, and a compound carries its elements' errors in proportion.", "The states at the Fermi level are averaged over about 0.1 eV.", "A label such as La1 counts that element's sites, in the structure's order.", "The formation energy is relative to double hcp La, hcp Sc (ferromagnetic in r²SCAN, unlike the real metal; the moments lower that metal by about 40 meV per Sc atom) and hcp Mg.", "Our list of phases has no other structure of this formula, so none was compared."], "caution": "Some of these results are doubtful; see the notes after them.", "values": {"formation_energy_eV_per_atom": -0.093, "energy_above_hull_meV_per_atom": 28, "cohesive_energy_eV_per_atom": 2.92, "band_gap_eV": 0.0, "states_at_fermi_level_per_eV_per_atom": 1.05, "unenhanced_sommerfeld_coefficient_mJ_per_K2_per_mol_of_atoms": 2.47, "density_g_per_cm3": 4.07, "volume_Å3_per_atom": 30.1, "magnetic_order": "ferrimagnetic", "kind_of_order_is_decided_in_this_method": false, "net_moment_μB_per_formula_unit": 0.15, "dimensions_of_bonding": 3, "is_polar": false, "nearest_neighbours_Å": {"Sc–Mg": 3.21, "La–Mg": 3.32}, "neighbours": {"La1": "8 Mg (4 at 3.34 and 4 at 3.45 Å), 2 Sc at 3.96 Å and 4 La at 4.01 Å", "La2": "8 Mg (2 at 3.46, 4 at 3.47 and 2 at 3.58 Å) and 6 La (2 at 3.68, 2 at 3.97 and 2 at 4.01 Å)", "La3": "8 Mg (2 at 3.32, 4 at 3.33 and 2 at 3.48 Å), 2 Sc at 3.88 Å and 4 La (2 at 3.93 and 2 at 3.97 Å)", "Sc": "8 Mg (4 at 3.21 and 4 at 3.33 Å) [cube]", "Mg1": "6 La (2 at 3.32, 2 at 3.45 and 2 at 3.58 Å) and 2 Sc at 3.33 Å", "Mg2": "1 Sc at 3.21 Å and 7 La at 3.33 to 3.48 Å"}, "shortest_distances_of_other_pairs_Å": {"Mg–Mg": 3.75}, "lowest_mixture_of_other_formulas": [{"formula": "LaMg", "space_group": "Pm-3m", "share_of_atoms": 0.667, "formation_energy_eV_per_atom": -0.125, "structure_is_from": "the Materials Project"}, {"formula": "LaMg2", "space_group": "Fd-3m", "share_of_atoms": 0.25, "formation_energy_eV_per_atom": -0.15, "structure_is_from": "the Materials Project"}, {"formula": "Sc", "share_of_atoms": 0.083}], "energy_above_that_mixture_meV_per_atom": 28}, "structure": {"cell": {"a": 5.504, "b": 16.56, "c": 7.926}, "sites": [["La", "2a", 0, 0, 0], ["La", "4i", 0, 0.324, 0], ["La", "4j", 0, 0.3347, 0.5], ["Sc", "2d", 0, 0, 0.5], ["Mg", "4l", 0, 0.5, 0.2628], ["Mg", "8n", 0, 0.1577, 0.2636]], "relaxed_in": "r²SCAN", "before_relaxation": {"source": "a calculated one from the Alexandria database", "space_group": "Cmmm", "cell": {"a": 5.5, "b": 16.552, "c": 7.849}, "sites": [["La", "2a", 0, 0, 0], ["La", "4i", 0, 0.3269, 0], ["La", "4j", 0, 0.3353, 0.5], ["Sc", "2d", 0, 0, 0.5], ["Mg", "4l", 0, 0.5, 0.2615], ["Mg", "8n", 0, 0.159, 0.262]]}}, "notes_on_the_results": {"notes": ["The magnetic order is undecided, since the lowest states are too close to rank with confidence. DFT often gives a metal weak moments that the real one lacks, so this one's may not be real."]}, "run_times": {"relaxation_and_ground_state": ["The learned potential PET-MAD, first guess at the structure, which DFT may not use (12 atoms): 11 s on 4 vCPUs (AMD EPYC).", "r²SCAN single point, 2 runs (12 atoms): 14 s (120 k-points, light settings) and 48 s (24 k-points, spin-polarised) on 4 vCPUs (AMD EPYC).", "r²SCAN single point, 12 runs (spin-polarised): from 15 s (12 atoms, 120 k-points, light settings) to 86 s (24 atoms, 80 k-points, light settings) on 16 vCPUs (AMD EPYC), summing to 9.4 min.", "r²SCAN relaxation (12 atoms, 120 k-points, spin-polarised, 5 steps): 45 s on 16 vCPUs (AMD EPYC).", "r²SCAN single point with band energies (12 atoms, 300 k-points, bands at 124 k-points, spin-polarised): 52 s on 16 vCPUs (AMD EPYC).", "Together these used 3.0 vCPU-hours."]}}